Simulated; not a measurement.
{"formula": "CuAlTeS", "space_group": "I2_12_12_1", "property": "Pockels effect", "method": {"name": "r²SCAN perturbation theory for χ⁽²⁾, the Raman tensors, the Born charges and the vibrations at Γ, in a clamped cell at 0 K and at low optical frequency", "program": "The DFT code for χ⁽²⁾, the Raman tensors and the refractive indices for the vibrations, the Born charges and the clamped permittivity for the crystal's structure, with our own scripts for combining those by Veithen, Gonze and Ghosez's formula", "known_error": "In our tests on three crystals whose gaps in r²SCAN are under 1.5 eV, CdSe's r was 0.9 times the measured one, GaAs's 1.4 times, and CuCl's had the wrong sign."}, "notes": ["r is in Voigt's notation, with x, y and z along a, b and c. Symmetry gives the entries that aren't listed, and all change sign in the inverted crystal.", "Each largest value is over all polarisations of the light and directions of the field. The field's sense, which isn't given, is the one that makes r positive, and its parts' signs follow that.", "A field E changes the refractive index n by −n³rE/2.", "Copper's filled 3d levels lie too high in r²SCAN, which often makes the gap far too narrow, so the electrons' response may be several times too large.", "The values leave out spin–orbit coupling.", "The remaining notes are on the crystal's structure and ground state.", "r²SCAN puts Cu's and Ag's filled d levels too high, so such a compound's gap is typically 0.6 to 1.1 eV too narrow, and can close."], "structure": {"cell": {"a": 5.676, "b": 5.689, "c": 11.198}, "sites": [["Cu", "4c", 0, 0.25, 0.1009], ["Al", "4c", 0, 0.25, 0.6105], ["Te", "4a", 0.2376, 0, 0.25], ["S", "4b", 0.25, 0.5139, 0]], "relaxed_in": "r²SCAN", "starting_structure": "a calculated one from the Open Quantum Materials Database"}, "values": {"largest_r_pm_per_V": 0.68, "largest_n3r_pm_per_V": 13.8, "largest_n3r_over_the_permittivity_along_the_field_pm_per_V": 1.52, "of_the_largest_r": {"light_polarised": "at θ = 45° from z and φ = 0° from x", "field": "along b", "electrons_part_pm_per_V": -0.02, "ions_part_pm_per_V": 0.7, "clamped_permittivity_along_the_field": 9.11, "vibrations_that_give_most": [{"frequency_cm-1": 164, "part_pm_per_V": 0.25, "kinetic_energy": "52% on Cu and 46% on Te"}, {"frequency_cm-1": 325, "part_pm_per_V": 0.23, "kinetic_energy": "86% on Al and 14% on Te"}, {"frequency_cm-1": 389, "part_pm_per_V": 0.13, "kinetic_energy": "67% on Al and 33% on S"}]}, "r_pm_per_V": {"r52": 0.68, "r41": 0.49, "r63": 0.46}, "electrons_parts_pm_per_V": {"r52": -0.02, "r41": -0.02, "r63": -0.02}, "ions_parts_pm_per_V": {"r52": 0.7, "r41": 0.51, "r63": 0.48}, "refractive_indices_for_light_polarised": {"along a": 2.724, "along b": 2.713, "along c": 2.737}}, "ground_state": {"method": "r²SCAN", "program": "dft", "energy_above_hull_meV_per_atom": 71, "magnetic_order": "none"}, "notes_on_the_results": {"notes": ["The electrons' response keeps r²SCAN's own gap, which is about 1.2 eV on its k-mesh, though a mesh can miss the band edges. The cell is clamped, as above its acoustic resonances, so the part that a piezoelectric strain adds is left out.", "The product n³r is largest for about the same light and field as r.", "The ratio of n³r to the clamped permittivity along the field is largest for about the same light and field as r.", "The structure was relaxed with older ones. The vibrations and the Born charges have the older ones too."]}, "run_times": {"this_property": ["r²SCAN DFPT Γ-point phonons, permittivity and Born charges with their ground state (8 atoms, 128 k-points, further k-points of its own for the field's response): 56 s on 16 vCPUs (AMD EPYC).", "r²SCAN DFPT Raman tensors and χ⁽²⁾ with their ground state (8 atoms, 4×4×4 k-mesh, further k-points of its own for the field's response): 17 min on 16 vCPUs (Intel Xeon).", "Together these used 4.9 vCPU-hours."]}}